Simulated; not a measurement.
{"formula": "Ca5Co2Nb4O18", "space_group": "Pc", "property": "relaxed structure and formation energy", "method": {"name": "r²SCAN+U (U = 2.3 eV on Co)", "program": "dft", "known_error": "On oxides and halides with a U in our tests, it missed measured formation enthalpies by 0.03 eV per atom and volumes by 1% on average. Its competing phases and elements may have used any of our builds. Put on one zero, their energies agreed within 0.13 meV per atom in nine of ten, but about one magnetic run in fifty ended in another state."}, "notes": ["A learned potential took the relaxation's first steps, and DFT finished it. No distortion of lower symmetry was looked for, except any that an order of spins or orbitals brings, so the crystal may be unstable against one.", "The hull is built from a list of measured and predicted phases of these elements, in the same method. Most of those were relaxed by a learned potential and then loosely by DFT, which in a few left the potential's cell as it was.", "The energies of the metals with a U, and of O₂, F₂ and Cl₂, each have a shift that is fitted to measured formation enthalpies.", "A label such as Ca1 counts that element's sites, in the structure's order.", "The formation energy is relative to fcc Ca, Co's fitted energy, bcc Nb and O₂'s fitted energy.", "Our list of phases has no other structure of this formula, so none was compared.", "The relaxed crystal is itself among the listed phases, one from the Materials Project.", "In a compound of low-spin Fe, Co or Ni without moments, the gap in r²SCAN+U can be too wide as well as too narrow."], "values": {"formation_energy_eV_per_atom": -2.9, "energy_above_hull_meV_per_atom": 53, "band_gap_eV": 2.77, "gap_is_direct": true, "least_direct_gap_eV": 2.77, "density_g_per_cm3": 4.81, "volume_Å3_per_atom": 11.63, "magnetic_order": "none", "dimensions_of_bonding": 3, "is_polar": true, "nearest_neighbours_Å": {"Nb–O": 1.88, "Co–O": 1.91, "Ca–O": 2.33}, "neighbours": {"Ca1": "10 O (8 at 2.37 to 2.68 and 2 at 3.01 to 3.10 Å) and 1 Nb at 3.11 Å [2 more O at 3.29 to 3.38 Å]", "Ca2": "11 O (8 at 2.33 to 2.63 and 3 at 3.04 to 3.17 Å) [1 more O at 3.30 Å]", "Ca3": "9 O at 2.35 to 2.95 Å [1 more O at 3.05 Å]", "Ca4": "11 O at 2.34 to 3.09 Å [1 more O at 3.26 Å]", "Ca5": "8 O at 2.34 to 2.62 Å [1 more O at 3.04 Å]", "Co1 and Co2": "6 O at 1.91 to 1.93 Å [CoO₆ octahedron]", "Nb1, Nb2, Nb3 and Nb4": "6 O at 1.88 to 2.10 Å [NbO₆ octahedron, uneven bonds, angles 83 to 100°]", "O1, O2, O4, O5 and O10": "1 Co at 1.92 to 1.93 Å, 1 Nb at 1.96 to 2.01 Å (Co–O–Nb 154 to 158°) and 3 Ca at 2.35 to 2.68 Å", "O3, O16 and O17": "2 Nb at 1.95 to 2.10 Å (149 to 155° apart) and 2 Ca at 2.33 to 2.57 Å", "O6, O11, O13 and O14": "1 Co at 1.91 to 1.93 Å, 1 Nb at 1.88 to 1.95 Å (Co–O–Nb 151 to 161°) and 2 Ca at 2.35 to 2.62 Å", "O7": "2 Nb at 1.98 and 2.08 Å (152° apart) and 3 Ca (1 at 2.37, 1 at 2.64 and 1 at 2.72 Å)", "O8": "2 Nb at 1.95 and 2.02 Å (163° apart) and 2 Ca at 2.62 and 2.75 Å", "O9 and O15": "1 Co at 1.91 to 1.92 Å, 1 Nb at 1.98 to 2.00 Å (Co–O–Nb 156 to 157°) and 4 Ca (2 at 2.34 to 2.47 and 2 at 3.04 to 3.07 Å)", "O12": "2 Nb at 1.95 and 1.96 Å (155° apart) and 2 Ca at 2.52 and 3.10 Å", "O18": "1 Nb at 1.89 Å, 1 Co at 1.92 Å (Nb–O–Co 158°) and 3 Ca (1 at 2.38, 1 at 2.95 and 1 at 3.01 Å)"}, "shortest_distances_of_other_pairs_Å": {"Ca–Nb": 3.07, "Ca–Co": 3.12, "Ca–Ca": 3.71, "Co–Nb": 3.73, "Nb–Nb": 3.82}, "lowest_mixture_of_other_formulas": [{"formula": "Ca2Nb2O7", "space_group": "Pna2_1", "share_of_atoms": 0.759, "formation_energy_eV_per_atom": -3.294}, {"formula": "CaCo2O4", "space_group": "Pmmn", "share_of_atoms": 0.241, "formation_energy_eV_per_atom": -1.879, "structure_is_from": "the Materials Project"}], "energy_above_that_mixture_meV_per_atom": 53}, "structure": {"cell": {"a": 9.373, "b": 5.366, "c": 16.319, "beta": 124.7}, "sites": [["Ca", "2a", 0, 0.2348, 0], ["Ca", "2a", 0.1114, 0.2567, 0.8028], ["Ca", "2a", 0.3257, 0.2467, 0.6599], ["Ca", "2a", 0.4453, 0.2564, 0.4745], ["Ca", "2a", 0.7726, 0.262, 0.1362], ["Co", "2a", 0.3853, 0.2476, 0.0653], ["Co", "2a", 0.8881, 0.2522, 0.5693], ["Nb", "2a", 0.0467, 0.258, 0.4049], ["Nb", "2a", 0.2234, 0.2465, 0.2316], ["Nb", "2a", 0.5719, 0.2506, 0.9082], ["Nb", "2a", 0.7096, 0.2401, 0.7282], ["O", "2a", 0.0145, 0.4618, 0.1506], ["O", "2a", 0.0905, 0.0479, 0.6504], ["O", "2a", 0.1534, 0.1733, 0.3254], ["O", "2a", 0.2089, 0.4574, 0.9596], ["O", "2a", 0.235, 0.0373, 0.5111], ["O", "2a", 0.2885, 0.3192, 0.14], ["O", "2a", 0.3489, 0.4632, 0.8179], ["O", "2a", 0.4202, 0.0273, 0.3159], ["O", "2a", 0.4766, 0.1774, 0.9881], ["O", "2a", 0.5393, 0.4688, 0.6239], ["O", "2a", 0.559, 0.0321, 0.1662], ["O", "2a", 0.6279, 0.3213, 0.8121], ["O", "2a", 0.6875, 0.4625, 0.4925], ["O", "2a", 0.7662, 0.0411, 0.9932], ["O", "2a", 0.8186, 0.1751, 0.6563], ["O", "2a", 0.8836, 0.4593, 0.2892], ["O", "2a", 0.9113, 0.0565, 0.8449], ["O", "2a", 0.9666, 0.3235, 0.4859]], "relaxed_in": "r²SCAN+U (U = 2.3 eV on Co)", "before_relaxation": {"source": "a calculated one from the Alexandria database", "space_group": "Pc", "cell": {"a": 9.584, "b": 5.446, "c": 16.619, "beta": 124.86}, "sites": [["Ca", "2a", 0, 0.2305, 0], ["Ca", "2a", 0.1057, 0.2561, 0.7977], ["Ca", "2a", 0.3261, 0.2458, 0.6621], ["Ca", "2a", 0.4394, 0.2598, 0.4696], ["Ca", "2a", 0.7713, 0.2663, 0.1342], ["Co", "2a", 0.3813, 0.2472, 0.0622], ["Co", "2a", 0.8861, 0.2523, 0.5671], ["Nb", "2a", 0.0414, 0.2592, 0.4031], ["Nb", "2a", 0.2204, 0.2466, 0.2309], ["Nb", "2a", 0.5728, 0.2492, 0.9067], ["Nb", "2a", 0.7095, 0.2376, 0.7261], ["O", "2a", 0.0084, 0.4637, 0.1499], ["O", "2a", 0.0878, 0.0491, 0.647], ["O", "2a", 0.1521, 0.1728, 0.3247], ["O", "2a", 0.2059, 0.4455, 0.9546], ["O", "2a", 0.2334, 0.0591, 0.5123], ["O", "2a", 0.2781, 0.3315, 0.1377], ["O", "2a", 0.3475, 0.4636, 0.8174], ["O", "2a", 0.4155, 0.0261, 0.3103], ["O", "2a", 0.4813, 0.1643, 0.9843], ["O", "2a", 0.5434, 0.4555, 0.6206], ["O", "2a", 0.5636, 0.0441, 0.1671], ["O", "2a", 0.624, 0.3152, 0.8072], ["O", "2a", 0.6851, 0.4617, 0.4905], ["O", "2a", 0.7676, 0.0401, 0.9893], ["O", "2a", 0.8204, 0.1637, 0.6552], ["O", "2a", 0.8824, 0.4646, 0.2865], ["O", "2a", 0.9139, 0.0532, 0.8458], ["O", "2a", 0.9604, 0.3343, 0.4823]]}}, "notes_on_the_results": {"notes": ["Through its 8 to 11 O, each Ca shares faces with 1 to 5 Ca, 0 to 2 Co and 1 to 5 Nb, edges with 0 to 3 Ca, 1 to 3 Co and 1 to 3 Nb, and corners with 4 to 7 Ca and 0 to 2 Nb. Through its 6 O, Co1 shares faces with 4 Ca, edges with 3 Ca, and corners with 6 Nb. Through its 6 O, Co2 shares faces with 2 Ca, edges with 5 Ca, and corners with 6 Nb. Through its 6 O, each Nb shares faces with 3 to 4 Ca, edges with 2 to 3 Ca, and corners with 0 to 1 Ca, 3 Co and 3 Nb (Nb–O–Nb 149 to 163°).", "This is the lowest state found from six collinear starts. With the two compared states relaxed and with the full k-points, this state lies 73 meV per Co below parallel spins. Of the final runs with clear moments, the lowest is antiferromagnetic, with moments of up to 3.0 μB, and lies 65 meV per Co above the ground state.", "Occupations of the d shells' natural orbitals, out of 1 for each spin, with U = 2.3 eV on Co: Co1, 0.99 × 3, 0.32, 0.31 in both spins; Co2, 0.99 × 3, 0.32, 0.31 in both spins.", "A run that starts from free atoms' orbitals, with high parallel spins, ends instead in another insulating state with moments of 3.0 μB. That lies 33 meV per atom above the lowest state that a search of the orbitals finds, with both on a starting guess that a learned potential had relaxed and DFT hadn't.", "The band gap is direct, at a point near k = (0.49, 0.5, −0.65). The conduction bands are as low at a point near k = (0.41, 0.41, −0.61), to within 0.01 eV. Here k is in the reciprocal axes of the conventional cell."]}, "run_times": {"relaxation_and_ground_state": ["The learned potential PET-OMat, first guess at the structure, which DFT may not use (58 atoms): 23 s on 4 vCPUs (Intel Xeon).", "r²SCAN+U single point, 13 runs: from 23 s (58 atoms, 12 k-points, light settings) to 7.3 min (116 atoms, 36 k-points, spin-polarised) on 16 vCPUs, summing to 28 min.", "r²SCAN+U search for the lowest filling of the orbitals, 2 runs (58 atoms, 4 k-points, spin-polarised, light settings): 13 min each on 16 vCPUs.", "r²SCAN+U relaxation, 4 runs: from 87 s (58 atoms, 60 k-points, 5 steps) to 3.0 min (58 atoms, 16 k-points, spin-polarised, 8 steps) on 16 vCPUs (Intel Xeon), summing to 9.1 min.", "r²SCAN+U single point with band energies, 3 runs (58 atoms, 60 k-points): from 88 s (bands at 26 k-points) to 2.3 min (bands at 56 k-points) on 16 vCPUs (Intel Xeon), summing to 5.5 min.", "Together these used 18 vCPU-hours."]}}